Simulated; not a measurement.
{"formula": "Ni2CrSe4", "space_group": "P-1", "property": "relaxed structure and formation energy", "method": {"name": "r²SCAN", "program": "dft", "known_error": "On magnetic metals in our tests, it missed measured formation enthalpies by 0.08 eV per atom and volumes by 2% on average. Its competing phases and elements may have used any of our builds. Put on one zero, their energies agreed within 0.13 meV per atom in nine of ten, but about one magnetic run in fifty ended in another state."}, "notes": ["A learned potential took the relaxation's first steps, and DFT finished it. No distortion of lower symmetry was looked for, except any that an order of spins or orbitals brings, so the crystal may be unstable against one.", "The hull is built from a list of measured and predicted phases of these elements, in the same method. Most of those were relaxed by a learned potential and then loosely by DFT, which in a few left the potential's cell as it was.", "In our tests the cohesive energies of 22 transition metals missed by 0.4 eV per atom on average, and a compound carries its elements' errors in proportion.", "The states at the Fermi level are averaged over about 0.1 eV.", "A label such as Se1 counts that element's sites, in the structure's order.", "Without a U, r²SCAN can turn an insulating sulfide or selenide with moments into a metal, as r²SCAN did GaV₄S₈ in our tests, though most such metals had no gap in HSE06 either.", "r²SCAN can give a metal moments that are too large, or that the real one lacks, and can choose the wrong order."], "structure": {"cell": {"a": 3.692, "b": 6.409, "c": 6.241, "alpha": 63.41, "beta": 87.12, "gamma": 76.12}, "sites": [["Ni", "2i", 0.3194, 0.4637, 0.296], ["Cr", "1a", 0, 0, 0], ["Se", "2i", 0.1096, 0.7489, 0.4529], ["Se", "2i", 0.3938, 0.2568, 0.0378]], "relaxed_in": "r²SCAN", "before_relaxation": {"source": "a calculated one from the Alexandria database", "space_group": "P-1", "cell": {"a": 3.858, "b": 6.083, "c": 6.156, "alpha": 62.96, "beta": 86.62, "gamma": 76.83}, "sites": [["Ni", "2i", 0.3513, 0.4596, 0.305], ["Cr", "1a", 0, 0, 0], ["Se", "2i", 0.0918, 0.7495, 0.4579], ["Se", "2i", 0.4125, 0.2462, 0.0494]]}}, "values": {"formation_energy_eV_per_atom": -0.475, "energy_above_hull_meV_per_atom": 56, "cohesive_energy_eV_per_atom": 3.75, "band_gap_eV": 0.0, "states_at_fermi_level_per_eV_per_atom": 0.38, "unenhanced_sommerfeld_coefficient_mJ_per_K2_per_mol_of_atoms": 0.89, "density_g_per_cm3": 6.3, "volume_Å3_per_atom": 18.28, "magnetic_order": "antiferromagnetic", "kind_of_order_is_decided_in_this_method": true, "net_moment_μB_per_formula_unit": 0.0, "dimensions_of_bonding": 3, "is_polar": false, "nearest_neighbours_Å": {"Ni–Se": 2.39, "Cr–Se": 2.51}, "neighbours": {"Ni": "6 Se (5 at 2.39 to 2.47 and 1 at 3.07 Å) and 1 Cr at 3.03 Å [NiSe₆ octahedron, uneven bonds, angles 80 to 101°]", "Cr": "6 Se (2 at 2.51, 2 at 2.53 and 2 at 2.54 Å) [CrSe₆ octahedron, angles 86 to 94°]", "Se1": "3 Ni (1 at 2.39, 1 at 2.40 and 1 at 2.41 Å) and 1 Cr at 2.54 Å", "Se2": "3 Ni (1 at 2.45, 1 at 2.47 and 1 at 3.07 Å) and 2 Cr at 2.51 and 2.53 Å"}, "shortest_distances_of_other_pairs_Å": {"Ni–Ni": 3.19, "Cr–Cr": 3.69}, "lowest_mixture_of_other_formulas": [{"formula": "Ni3Se4", "space_group": "Fd-3m", "share_of_atoms": 0.5, "formation_energy_eV_per_atom": -0.368, "structure_is_from": "the Materials Project"}, {"formula": "Cr2Se3", "space_group": "R-3", "share_of_atoms": 0.357, "formation_energy_eV_per_atom": -0.834, "structure_is_from": "the Materials Project"}, {"formula": "NiSe", "space_group": "P6_3/mmc", "share_of_atoms": 0.143, "formation_energy_eV_per_atom": -0.348, "structure_is_from": "the Materials Project"}], "energy_above_that_mixture_meV_per_atom": 56}, "notes_on_the_results": {"notes": ["Through its 6 Se, Ni shares a face with 1 Cr, edges with 6 Ni, and corners with 6 Cr. Through its 6 Se, Cr shares faces with 2 Ni, edges with 2 Cr, and corners with 12 Ni.", "The formation energy is relative to ferromagnetic fcc Ni, antiferromagnetic bcc Cr and trigonal Se.", "Another structure of this formula, one from Alexandria in space group Imma, lies 33 meV per atom below the crystal. That structure has a formation energy of −0.508 eV per atom and 18.7 Å³ per atom, and is listed with 14 atoms in its primitive cell. On its own mesh of k-points, that structure's gap is zero in r²SCAN (a full calculation may find another magnetic order, and a gap that differs by about 1 eV)."]}, "run_times": {"relaxation_and_ground_state": ["The learned potential PET-OMat, first guess at the structure, which DFT may not use (7 atoms): 11 s on 4 vCPUs (AMD EPYC).", "r²SCAN single point (7 atoms, 96 k-points, spin-polarised): 2.8 min on 4 vCPUs (AMD EPYC).", "r²SCAN relaxation, 4 runs (spin-polarised): from 27 s (7 atoms, 324 k-points, 7 steps) to 58 s (14 atoms, 160 k-points, 10 steps) on 16 vCPUs (AMD EPYC), summing to 3.0 min.", "r²SCAN single point (7 atoms, 270 k-points, light settings): 35 s on 4 vCPUs (Intel Xeon).", "r²SCAN single point, 37 runs (spin-polarised): from 8 s (7 atoms, 270 k-points, light settings) to 48 s (14 atoms, 384 k-points) on 16 vCPUs (AMD EPYC), summing to 10 min.", "r²SCAN single point with band energies (14 atoms, 384 k-points, bands at 484 k-points, spin-polarised): 80 s on 16 vCPUs (AMD EPYC).", "Together these used 4.1 vCPU-hours."]}}